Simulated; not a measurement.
{"formula": "Hf3Zr3MnSn2", "space_group": "P-62m", "property": "magnetic ground state among collinear orders", "method": {"name": "r²SCAN", "program": "dft", "known_error": "On metals of V to Ni other than oxides and halides in our tests, it told rightly whether a magnet has a net moment or is an antiferromagnet in 82 of 96, made strong magnets' net moments 14% too large on average, and gave moments to 13 of 22 that have no magnetic order. Its competing phases and elements may have used any of our builds. Put on one zero, their energies agreed within 0.13 meV per atom in nine of ten, but about one magnetic run in fifty ended in another state."}, "notes": ["The moments are spins alone, and a site's is that within a sphere whose radius is about 0.4 of its atom's shortest bond.", "The values with spin–orbit coupling rest on a further run, with no atom moved and the spins started along c. All the others leave it out.", "The polarisation is averaged over about 0.1 eV.", "Moments that are too large can reverse the polarisation's sign, as they do in iron.", "In our tests r²SCAN made most magnetic metals' net moments too large, a few by over half. A weak moment can be several times too large, and even a large one may not be real."], "caution": "Some of these results are doubtful; see the notes after them.", "structure": {"cell": {"a": 7.719, "c": 3.775}, "sites": [["Hf", "3f", 0.2395, 0, 0], ["Zr", "3g", 0.6039, 0, 0.5], ["Mn", "1b", 0, 0, 0.5], ["Sn", "2c", "1/3", "2/3", 0]], "relaxed_in": "r²SCAN", "starting_structure": "a calculated one from the Open Quantum Materials Database"}, "values": {"magnetic_order": "ferromagnetic", "kind_of_order_is_decided_in_this_method": true, "net_moment_μB_per_formula_unit": 2.77, "magnetisation_T": 0.17, "site_moments_μB": {"Hf": -0.04, "Zr": 0.04, "Mn": 2.77}, "spin_polarisation_at_fermi_level_percent": 36, "with_spin_orbit": {"sizes_of_spin_moments_μB": {"Mn": 2.77}, "net_spin_moment_μB_per_formula_unit": 2.8}, "without_it_on_the_same_k_points": {"sizes_of_spin_moments_μB": {"Mn": 2.77}, "net_spin_moment_μB_per_formula_unit": 2.8}, "list_of_orders": [{"order": "parallel spins", "energy_meV_per_magnetic_atom": 0}, {"order": "spins opposed in none of the Mn–Mn pairs at 3.78 Å and 1/3 at 7.72 Å", "energy_meV_per_magnetic_atom": 10.0}, {"order": "spins opposed in none of the Mn–Mn pairs at 3.78 Å and 2/3 at 7.72 Å", "energy_meV_per_magnetic_atom": 23}, {"order": "spins opposed in all of the Mn–Mn pairs at 3.78 Å and 2/3 at 7.72 Å", "energy_meV_per_magnetic_atom": 145}]}, "ground_state": {"method": "r²SCAN", "program": "dft", "energy_above_hull_meV_per_atom": 19}, "notes_on_the_results": {"notes": ["By their coarse meshes of k-points, the list's energies can be several meV off.", "This is the lowest state found from ten collinear starts. The list's distances and energies, per Mn, are from rougher runs with fewer k-points, on the structure relaxed from parallel spins. With the two compared states relaxed and with the full k-points, the best other state of short period (spins opposed in none of the pairs at 3.78 Å and 2/3 at 7.72 Å) lies 20 meV per Mn higher. An order that turns over less often, as with two layers up and two down, or unevenly, as with one spin in four, lies closer to parallel spins, at +9.5 meV per Mn with the full k-points, but isn't counted as the best other state. The list leaves out further states, from +155 up."]}}